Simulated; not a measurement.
{"defect": "a vacancy of Si", "passivant": "3 H", "place": "3.0 Å into the Si from interface 1, the upper (001) face of Si under SiO₂", "stack": "HfO₂/SiO₂ on Si(001)", "series": ["H at one Si vacancy (at Si77, a vacancy of Si) in a stack of HfO₂/SiO₂ on Si(001), by the number of passivating atoms", "3 H, at the vacancy that Si77 leaves in a stack of HfO₂/SiO₂ on Si(001), and in stacks of the same bonding, by the channel's share of Ge"], "model": "The clean cell has 289 atoms and is 10.9 × 10.9 Å in the plane. It repeats 16 Å of Si, 6 Å of amorphous SiO₂, 10 Å of amorphous HfO₂ and 6 Å of amorphous SiO₂, with no vacuum. The cell is a periodic stack of 16 Å of Si(001), at its own r²SCAN lattice in the plane, and 10 Å of amorphous HfO₂, of about 9.5 g/cm³, with 6 Å of amorphous SiO₂ between them on each side. The channel's two faces have 24 Si–O and 4 Si–H bonds, and 2 Si–Si between their own atoms. The film has just enough oxygen to close every shell. The learned potentials NEP89 and PET-MAD melted the film and cooled it over about 160 ps, with restraints that kept the faces' chosen bonds, the layers and a small dipole, and kept it from crystallising. It was chosen from several such quenches for a clean gap and a weak field in the channel, in r²SCAN. r²SCAN made and undid 24 defects in it, to let it settle, and relaxed its atoms and its period. A real interface has many local structures, and this is only one model.", "method": "Plane-wave PAW DFT in our DFT code, with waves that fade out about a cutoff of 510 eV and end at 561, the one k-point (¼, ¼, ¼) and 0.01 eV of Gaussian smearing. The meta-GGA r²SCAN and the screened hybrid HSE06 each relaxed all the atoms, at a fixed lattice. The learned potential PET-MAD, which knows no charge, relaxed 68 starts of the bare defect and 56 with the passivant, and proposed their forms. Rough neutral single points, and then the relaxed states' orbitals, suggested which charges could be stable with the Fermi level between about -0.3 and 1.4 eV on HSE06's scale below. No charge past ±4 was tried, nor past ±2 in a cell that differs from the clean one only by an O atom or an added H. r²SCAN relaxed the likeliest forms, and any that were built by rule, with the charge +2, +1, 0, −1, −2, −3 or −4 when bare and +3, +2, +1, 0 or −1 with the passivant. In each charge that the bare defect or the passivated one held, it also relaxed any new form among the lowest two that another learned potential found from those forms and 32 or more distortions. For the bare and the passivated defect that search had two rounds, whose starts and forms are counted together, repeats included. The second had more and other distortions, and handed up to twice as many forms to r²SCAN. HSE06 relaxed the lowest of them, and further starts. Each charge's lowest state was then solved again with a free spin and a search for lower electronic states. A charge counts only if it stays at the defect, and its periodic images are removed by this study's own solution of Komsa and Pasquarello's model for layered dielectrics. The single points are only of the charges that HSE06 holds. So small a cell can't show a shallow level. A layer's band edges are calculated apart, in the same functional on a k-mesh, and lined up by the potential at its inner atoms. They are the bulk material's, and lack a thin layer's confinement, though a monolayer's are those of the lone sheet. A crystal's have r²SCAN's shift from spin–orbit coupling, which nothing else has, and a glass's lie in the tails of its bands. No energy has vibrations or temperature.", "known_errors": "Against 10 measured activation energies of H₂'s reaction with dangling bonds and of the H's loss, with zero-point terms, HSE06 was 0.35 eV off on average (16% of their size). That missed our marks, but beat predicting no change between like cases. The others' mean misses were: HISS 0.36 eV (17%), r²SCAN 0.39 eV (18%). At the Si and Ge of a channel, its barriers counted from H₂ in the gas were on average 0.33 eV too low (21%), and its energies to free an H atom 0.48 eV too high (18%). Some of the measured barriers count from H₂ dissolved in the oxide, which could move that first error by 0.1 eV (6%) either way. Those are all in Si, SiGe, SiC or SiO₂, and no other material's, passivant's or step's energy was checked. r²SCAN's anharmonic X–H stretches were on average 2.6% from 12 measured ones, some of them on free surfaces. That failed our check, as it did no better between like cases than predicting no change. Against 10 measured levels of dangling bonds at Si and SiC under SiO₂, HSE06 was 0.58 eV off on average (28% of the gap). That failed our check, as it did no better between like cases than predicting no change. On Si its +1/0 levels were on average 0.31 eV too low (28%), and its 0/−1 levels 0.13 eV too high (12%). On SiC those of a C adatom over a second-layer C, which may not be the measured centre, were 2.01 eV too high (62%). Against 46 measured levels of main-group defects in bulk crystals, placed in the middle of such stacks' channels, HSE06 gave a value for 43, and was 0.13 eV off on average (7% of the gap). That missed our marks, but beat predicting no change between like cases. Against 24 measured levels of transition metals placed likewise, HSE06 was 0.18 eV off on average (13% of the gap). That passed our check. Against 9 measured levels in insulators, which are less surely assigned, HSE06 gave a value for 7, and was 0.54 eV off on average (8% of the insulator's calculated gap), mostly too low. That missed our marks, but beat predicting no change between like cases. Against 36 measured valence offsets at insulators, HSE06 was 0.73 eV off on average (36% of their size), mostly too low. That missed our marks, but beat predicting no change between like cases. HSE06's isotropic hyperfine couplings were a median of 22% from 9 measured ones. That missed our marks, but beat predicting no change between like cases. This stack's HSE06 barrier for holes from Si into amorphous SiO₂, as a mean over its interfaces, is 0.61 eV (14%) under the median of 4 laboratories' measurements. This stack's HSE06 barrier for holes from amorphous HfO₂ into amorphous SiO₂, as a mean over its interfaces, is 0.54 eV (53%) under the median of 2 laboratories' measurements. This stack's HSE06 barrier for electrons from the valence edge of Si into amorphous SiO₂, as a mean over its interfaces, is 0.63 eV (15%) under the median of 2 laboratories' measurements. A 4×4 k-mesh moved r²SCAN's formation energies of seven defects by up to 0.03 eV (about 1%) in a stack on Si that is 12 Å wide, and a Si vacancy's by 0.18 eV (about 5%) in one of 11 Å. The search for forms had one round unless the method says two, and it can miss a lower one, above all in a glass. After one round, a harder search put some charge over 0.1 eV lower in r²SCAN in 18 of 70 random defects, by 0.55 eV on average (19% of those formation energies) and up to 1.3. After two, a third round did so in 8 of 50 others, by 0.47 eV on average (23% of those formation energies) and up to 1.0. A state with fewer than two unpaired electrons had our DFT code's light search for lower electronic states, and its standard one lowered none of 180 such states. In 139 defects, VASP's r²SCAN levels on the same structures differed by 0.02 eV on average (0.8% of the first layer's HSE06 gap). In 73 cases drawn at random, a wider search from another seed found a passivated form over 0.1 eV lower in r²SCAN for 21, by up to 3.44 eV (74% of its binding energy). In 69 cases, VASP's r²SCAN binding energy on the same structures differed by 0.03 eV on average (0.5%).", "notes": ["The lone interstitial: In HSE06's charge +1 it brings the new bonds Si47–H290 and Si52–H290. In HSE06's charge −1 it brings the new bond Si52–H290.", "Bare: In r²SCAN charge +1 lies 0.48 eV lower, by its relaxation alone, once the defect has moved to a site nearby, which isn't counted here.", "Bare: In r²SCAN charge 0 lies 0.45 eV lower, by its relaxation alone, once the defect has moved to a site nearby, which isn't counted here.", "Bare: In r²SCAN charge −1 lies 0.15 eV lower, by its relaxation alone, once the defect has moved to a site nearby, which isn't counted here.", "Bare: In a separate study of the same states, a cell of twice the area moved HSE06's level +1/0 by -0.19 eV (17% of the gap) and 0/−1 by +0.15 eV (13% of the gap). So the levels aren't converged to better than that."], "conventions": "Edges, levels and orbitals count from each functional's own valence edge of Si, where that layer comes nearest to the bare defect, though a lone interstitial inside that layer counts from the edge at its own place. A built-in field makes that edge vary with depth, which moves any energy that changes the charge. A binding energy is what it takes to remove the passivant, and a reaction energy is negative where passivation gives energy off. An energy at an edge or at mid-gap has the Fermi level there in Si, and each defect in its lowest held charge. Atoms keep their numbers in the clean stack, added ones follow those, and z runs across the layers. Each near atom is at its periodic image nearest the defect, so a bond may cross the cell's edge. An IAO charge is an atom's charge in our DFT code's intrinsic atomic orbitals.", "band_edges_eV": {"HSE06": {"Si": {"valence": 0.0, "conduction": 1.13}, "amorphous SiO₂": {"valence": -3.96, "conduction": 3.51}, "amorphous HfO₂": {"valence": -3.2, "conduction": 2.35}}, "HISS": {"Si": {"valence": 0.0, "conduction": 1.41}, "amorphous SiO₂": {"valence": -4.45, "conduction": 4.09}, "amorphous HfO₂": {"valence": -3.63, "conduction": 2.72}}, "TASK": {"Si": {"valence": 0.0, "conduction": 1.0}, "amorphous SiO₂": {"valence": -3.74, "conduction": 4.76}, "amorphous HfO₂": {"valence": -2.94, "conduction": 2.38}}, "r²SCAN": {"Si": {"valence": 0.0, "conduction": 0.76}, "amorphous SiO₂": {"valence": -3.36, "conduction": 3.0}, "amorphous HfO₂": {"valence": -2.68, "conduction": 1.76}}, "G₀W₀ from HSE06, in the bulk crystal, on HSE06's scale, with no like correction to the defect's levels": {"known_error": "G₀W₀'s edges aren't shown to be better than the hybrids'. It has no vertex terms or vibrations, its gap of Si is 1.41 eV, or 26% over the 1.12 measured at room temperature, and a start from r²SCAN made seven crystals' gaps 6 to 15% narrower.", "Si": {"valence": -0.55, "conduction": 0.86}}}, "binding_energy_eV": {"against 3 free H atoms": {"with both in charge +1": {"HSE06": 9.4, "HISS": 9.78, "r²SCAN": 9.48}, "with both in charge 0": {"HSE06": 9.28, "HISS": 9.91, "r²SCAN": 9.46}, "with both in charge −1": {"HSE06": 8.97, "HISS": 9.38, "r²SCAN": 9.09}, "at the valence edge": {"HSE06": 9.4, "HISS": 9.78, "r²SCAN": 9.48}, "at mid-gap": {"HSE06": 9.28, "HISS": 9.91, "r²SCAN": 9.43}, "at the conduction edge": {"HSE06": 8.79, "HISS": 9.38, "r²SCAN": 9.02}}, "against 3 separate atoms of interstitial H, as found at one place 6.5 Å into the Si": {"at the valence edge, where HSE06 gives that the charge +1": {"HSE06": 5.1, "r²SCAN": 5.54}, "at mid-gap, where HSE06 gives that the charge +1": {"HSE06": 6.67, "r²SCAN": 6.63}, "at the conduction edge, where HSE06 gives that the charge −1": {"HSE06": 5.84, "r²SCAN": 6.19}}}, "reaction_energy_at_mid-gap_eV": {"exchanging atoms with H₂ molecules": {"HSE06": -2.48, "HISS": -3.12, "r²SCAN": -2.43}}, "effect on the gap of Si": {"bare, it has a deep level in the gap; with the passivant, it has a deep level in the gap": ["HSE06", "HISS", "TASK", "r²SCAN"]}, "lowest_held_charges_as_the_Fermi_level_rises_through_that_gap": {"bare": {"HSE06": ["+1", "0", "−1", "−2"], "HISS": ["+1", "0", "−1"], "TASK": ["0", "−1", "−2"], "r²SCAN": ["+1", "0", "−1", "−2"]}, "passivated": {"HSE06": ["+1", "0", "−1"], "HISS": ["+1", "0", "−1"], "TASK": ["+1", "0", "−1"], "r²SCAN": ["+1", "0", "−1"]}}, "charge_transition_levels_eV": {"bare": {"−1/−2": {"HSE06": 0.95, "HISS": 1.42, "TASK": 0.68, "r²SCAN": 0.68}}, "passivated": {"+1/0": {"HSE06": 0.22, "HISS": 0.29, "TASK": 0.06, "r²SCAN": 0.07}, "0/−1": {"HSE06": 0.93, "HISS": 1.27, "TASK": 0.85, "r²SCAN": 0.72}}}, "agreement_of_the_functionals": {"spread_of_the_binding_energy_at_mid-gap": "0.63 eV, or 7% of HSE06's binding energy", "all_give_the_reaction_with_the_elements_one_sign": true}, "bare_at_mid-gap_in_HSE06": [{"charge": "0", "net_spin_moment_mu_B": 0, "atoms": [{"atom": "Si69", "bonds_angstrom": {"Si61": 2.363, "Si78": 2.389, "Si62": 2.548}, "bond_angles_degrees": [95.6, 102.5, 109.7], "iao_charge": 0.02, "iao_charge_in_the_clean_stack": 0.0}, {"atom": "Si82", "bonds_angstrom": {"Si74": 2.355, "Si93": 2.387, "Si90": 2.524}, "bond_angles_degrees": [92.3, 96.0, 98.5], "iao_charge": -0.14, "iao_charge_in_the_clean_stack": -0.1}, {"atom": "Si85", "bonds_angstrom": {"Si80": 2.373, "Si95": 2.409, "Si94": 2.531}, "bond_angles_degrees": [91.3, 100.0, 101.4], "iao_charge": -0.22, "iao_charge_in_the_clean_stack": -0.18}, {"atom": "Si66", "bonds_angstrom": {"Si63": 2.354, "Si76": 2.376, "Si58": 2.55}, "bond_angles_degrees": [96.9, 100.5, 109.4], "iao_charge": 0.03, "iao_charge_in_the_clean_stack": 0.01}], "distances_across_the_defect_angstrom": {"Si69–Si82": 2.84, "Si85–Si66": 2.88, "Si69–Si85": 3.51, "Si82–Si66": 3.54, "Si82–Si85": 3.54, "Si69–Si66": 3.64}, "largest_move_of_a_host_atom_angstrom": {"within 5 Å": 0.55, "beyond": 0.29}, "localised_orbitals": [{"eV": 1.09, "spin": "both", "filling": 0.0, "share_on_the_near_atoms": 0.67, "largest_shares": {"Si66": 0.17, "Si85": 0.16, "Si58": 0.06, "Si82": 0.04}}, {"eV": 1.23, "spin": "both", "filling": 0.0, "share_on_the_near_atoms": 0.64, "largest_shares": {"Si69": 0.17, "Si82": 0.13, "Si62": 0.07, "Si66": 0.05}}], "included_correction_for_periodic_images_eV": 0.0}], "passivated_in_HSE06": [{"charge": "+1", "net_spin_moment_mu_B": 0, "atoms": [{"atom": "H290", "bonds_angstrom": {"Si82": 1.484}, "iao_charge": -0.1}, {"atom": "H291", "bonds_angstrom": {"Si85": 1.478}, "iao_charge": -0.09}, {"atom": "H292", "bonds_angstrom": {"Si66": 1.494}, "iao_charge": -0.09}, {"atom": "Si69", "bonds_angstrom": {"Si61": 2.315, "Si62": 2.338, "Si78": 2.343}, "bond_angles_degrees": [113.7, 117.8, 120.5], "iao_charge": 0.2, "iao_charge_in_the_clean_stack": 0.0}, {"atom": "Si82", "bonds_angstrom": {"H290": 1.484, "Si93": 2.337, "Si74": 2.343, "Si90": 2.352}, "bond_angles_degrees": [101.7, 103.2, 107.3, 109.6, 115.5, 117.8], "iao_charge": 0.02, "iao_charge_in_the_clean_stack": -0.1}, {"atom": "Si85", "bonds_angstrom": {"H291": 1.478, "Si94": 2.344, "Si80": 2.351, "Si95": 2.366}, "bond_angles_degrees": [103.8, 105.4, 107.1, 107.4, 112.4, 119.7], "iao_charge": -0.08, "iao_charge_in_the_clean_stack": -0.18}, {"atom": "Si66", "bonds_angstrom": {"H292": 1.494, "Si63": 2.33, "Si58": 2.348, "Si76": 2.366}, "bond_angles_degrees": [104.8, 106.4, 110.7, 110.7, 111.7, 112.2], "iao_charge": 0.1, "iao_charge_in_the_clean_stack": 0.01}], "distances_across_the_defect_angstrom": {"Si69–Si82": 4.21, "Si82–Si66": 4.23, "Si85–Si66": 4.24, "Si82–Si85": 4.25, "Si69–Si66": 4.26, "Si69–Si85": 4.39}, "new_bonds_angstrom": {"Si66–H292": 1.49, "Si82–H290": 1.48, "Si85–H291": 1.48}, "largest_move_of_a_host_atom_angstrom": {"within 5 Å": 0.38, "beyond": 0.12}, "localised_orbitals": [{"eV": 0.43, "spin": "both", "filling": 0.0, "share_on_the_near_atoms": 0.63, "largest_shares": {"Si69": 0.36}}], "included_correction_for_periodic_images_eV": -0.1}, {"charge": "0", "net_spin_moment_mu_B": 1, "atoms": [{"atom": "H290", "bonds_angstrom": {"Si82": 1.481}, "iao_charge": -0.08}, {"atom": "H291", "bonds_angstrom": {"Si85": 1.477}, "iao_charge": -0.08}, {"atom": "H292", "bonds_angstrom": {"Si66": 1.485}, "iao_charge": -0.09}, {"atom": "Si69", "bonds_angstrom": {"Si61": 2.33, "Si62": 2.345, "Si78": 2.353}, "bond_angles_degrees": [109.0, 112.5, 115.5], "iao_charge": -0.04, "iao_charge_in_the_clean_stack": 0.0}, {"atom": "Si82", "bonds_angstrom": {"H290": 1.481, "Si93": 2.338, "Si90": 2.341, "Si74": 2.345}, "bond_angles_degrees": [101.9, 102.8, 108.0, 109.6, 116.4, 116.4], "iao_charge": 0.02, "iao_charge_in_the_clean_stack": -0.1}, {"atom": "Si85", "bonds_angstrom": {"H291": 1.477, "Si94": 2.343, "Si80": 2.351, "Si95": 2.361}, "bond_angles_degrees": [103.6, 105.5, 107.2, 107.4, 111.9, 120.2], "iao_charge": -0.08, "iao_charge_in_the_clean_stack": -0.18}, {"atom": "Si66", "bonds_angstrom": {"H292": 1.485, "Si63": 2.334, "Si76": 2.351, "Si58": 2.352}, "bond_angles_degrees": [105.1, 107.4, 109.5, 110.9, 111.1, 112.6], "iao_charge": 0.1, "iao_charge_in_the_clean_stack": 0.01}], "distances_across_the_defect_angstrom": {"Si69–Si82": 4.03, "Si69–Si66": 4.05, "Si69–Si85": 4.18, "Si82–Si66": 4.22, "Si85–Si66": 4.23, "Si82–Si85": 4.26}, "new_bonds_angstrom": {"Si66–H292": 1.49, "Si82–H290": 1.48, "Si85–H291": 1.48}, "largest_move_of_a_host_atom_angstrom": {"within 5 Å": 0.24, "beyond": 0.11}, "hirshfeld_spins": {"Si69": 0.51}, "hyperfine_couplings_MHz": [{"atom": "Si69", "isotope": "Si-29", "isotropic": -279.4, "principal_values": [-414.7, -212.2, -211.2]}, {"atom": "Si54", "isotope": "Si-29", "isotropic": -30.3, "principal_values": [-40.1, -25.8, -24.9]}, {"atom": "Si72", "isotope": "Si-29", "isotropic": -27.1, "principal_values": [-36.3, -23.0, -21.9]}, {"atom": "H292", "isotope": "H-1", "isotropic": 9.7, "principal_values": [4.7, 5.4, 18.9]}], "localised_orbitals": [{"eV": 0.05, "spin": "up", "filling": 1.0, "share_on_the_near_atoms": 0.47, "largest_shares": {"Si69": 0.22, "Si55": 0.04, "Si78": 0.04, "Si54": 0.03}}, {"eV": 1.34, "spin": "down", "filling": 0.0, "share_on_the_near_atoms": 0.61, "largest_shares": {"Si69": 0.32}}], "included_correction_for_periodic_images_eV": 0.0, "near_atoms_angstrom": {"H291": [0.71, 0.51, 0.57], "H290": [-0.25, -0.94, 0.54], "H292": [-0.52, 0.48, -0.94], "Si82": [-1.38, -1.63, 1.21], "Si85": [1.56, 1.46, 1.31], "Si66": [-1.38, 1.4, -1.73], "Si69": [1.47, -1.49, -1.65], "Si90": [-2.98, -0.27, 2.24], "Si76": [-2.65, 2.74, -0.27], "Si74": [-2.65, -2.72, -0.43], "Si80": [2.76, 2.71, -0.27], "Si78": [2.7, -2.8, -0.13], "Si95": [0.27, 3.03, 2.51], "Si94": [3.21, 0.22, 2.41], "Si62": [2.74, -0.05, -3.0], "Si63": [0.04, 2.71, -3.04], "Si61": [0.06, -2.77, -3.0], "Si58": [-2.71, 0.0, -3.07], "Si93": [-0.55, -3.4, 2.49], "O105": [2.63, -0.58, 3.71], "Si87": [1.38, -4.19, 1.32], "Si50": [-1.31, -1.4, -4.34], "H104": [-0.27, -3.02, 3.9]}}, {"charge": "−1", "net_spin_moment_mu_B": 0, "atoms": [{"atom": "H290", "bonds_angstrom": {"Si69": 1.473}, "iao_charge": -0.07}, {"atom": "H291", "bonds_angstrom": {"Si82": 1.503}, "iao_charge": -0.06}, {"atom": "H292", "bonds_angstrom": {"Si66": 1.478}, "iao_charge": -0.07}, {"atom": "Si69", "bonds_angstrom": {"H290": 1.473, "Si61": 2.34, "Si78": 2.353, "Si62": 2.354}, "bond_angles_degrees": [103.9, 106.8, 108.6, 109.2, 112.5, 115.3], "iao_charge": 0.1, "iao_charge_in_the_clean_stack": 0.0}, {"atom": "Si82", "bonds_angstrom": {"H291": 1.503, "Si90": 2.329, "Si93": 2.341, "Si74": 2.354}, "bond_angles_degrees": [100.7, 101.2, 107.9, 110.9, 117.1, 119.1], "iao_charge": -0.01, "iao_charge_in_the_clean_stack": -0.1}, {"atom": "Si85", "bonds_angstrom": {"Si94": 2.332, "Si80": 2.351, "Si95": 2.353}, "bond_angles_degrees": [95.6, 98.2, 108.6], "iao_charge": -0.47, "iao_charge_in_the_clean_stack": -0.18}, {"atom": "Si66", "bonds_angstrom": {"H292": 1.478, "Si76": 2.336, "Si63": 2.341, "Si58": 2.356}, "bond_angles_degrees": [103.8, 107.9, 109.1, 109.6, 112.0, 114.2], "iao_charge": 0.11, "iao_charge_in_the_clean_stack": 0.01}], "distances_across_the_defect_angstrom": {"Si82–Si85": 3.9, "Si85–Si66": 3.93, "Si69–Si85": 3.94, "Si69–Si82": 4.07, "Si69–Si66": 4.13, "Si82–Si66": 4.18}, "new_bonds_angstrom": {"Si66–H292": 1.48, "Si69–H290": 1.47, "Si82–H291": 1.5}, "largest_move_of_a_host_atom_angstrom": {"within 5 Å": 0.21, "beyond": 0.15}, "localised_orbitals": [{"eV": 0.37, "spin": "both", "filling": 1.0, "share_on_the_near_atoms": 0.72, "largest_shares": {"Si85": 0.38, "H291": 0.07}}], "included_correction_for_periodic_images_eV": -0.05}], "hydrogen's_vibrations_in_r²SCAN": {"charge": "0", "stretches_with_only_that_bond's_atoms_moving_per_cm": [{"bond": "Si66–H292", "length_angstrom": 1.485, "with_H": {"harmonic": 2194, "anharmonic_fundamental": 2117}, "with_D": {"harmonic": 1579, "anharmonic_fundamental": 1539}}], "harmonic_modes_of_its_H_with_all_other_atoms_held_per_cm": [489, 549, 559, 593, 631, 635, 2152, 2176, 2216], "their_zero_point_energy_eV": {"H": 0.62, "D": 0.438}}, "higher_forms_with_the_passivant": {"charge +1": {"r²SCAN": [{"eV_higher": 0.07, "net_spin_moment_mu_B": 0, "new_bonds_angstrom": {"Si69–H290": 1.5, "Si82–H291": 1.47, "Si85–H292": 1.48}}, {"eV_higher": 0.66, "net_spin_moment_mu_B": 0, "new_bonds_angstrom": {"Si66–H291": 1.48, "Si69–H292": 1.49, "Si82–H290": 1.5}}]}, "charge 0": {"r²SCAN": [{"eV_higher": 0.06, "net_spin_moment_mu_B": 1, "new_bonds_angstrom": {"Si69–H290": 1.49, "Si82–H291": 1.47, "Si85–H292": 1.48}}, {"eV_higher": 0.16, "net_spin_moment_mu_B": 1, "new_bonds_angstrom": {"Si66–H290": 1.48, "Si69–H292": 1.48, "Si85–H291": 1.49}}, {"eV_higher": 0.2, "net_spin_moment_mu_B": 1, "new_bonds_angstrom": {"Si66–H292": 1.48, "Si69–H290": 1.47, "Si82–H291": 1.49}}]}, "charge −1": {"r²SCAN": [{"eV_higher": 0.08, "net_spin_moment_mu_B": 0, "new_bonds_angstrom": {"Si69–H290": 1.48, "Si82–H291": 1.47, "Si85–H292": 1.48}}]}}, "charges_tried_and_not_held_with_the_passivant": {"r²SCAN": {"+3": "a hole lay in the stack's own filled states, wholly or in part", "+2": "a hole lay in the stack's own filled states, wholly or in part"}}, "run_times": ["r²SCAN relaxation in our DFT code, 64 runs (288 to 290 atoms): 127 to 3,542 s each on 16 vCPUs (AMD EPYC, Intel Xeon).", "search of the defect's forms with the learned potential PET-MAD, 6 runs (288 to 291 atoms): 316 to 848 s each on 16 vCPUs (AMD EPYC, Intel Xeon).", "r²SCAN single point with a search for lower states in our DFT code, 4 runs (289 to 290 atoms): 184 to 279 s each on 32 vCPUs (AMD EPYC).", "r²SCAN rough single points on the proposed forms in our DFT code, 19 runs (288 to 291 atoms): 38 to 535 s each on 16 vCPUs (AMD EPYC, AMD EPYC 9755, AMD EPYC 9R45, Intel Xeon, Intel Xeon 6975P-C).", "r²SCAN relaxation in our DFT code, 72 runs (288 to 291 atoms): 14 to 70 s each on one H100.", "relaxations with a learned potential, and not DFT, 22 runs (288 to 291 atoms): 5 to 14 s each on one shared H100.", "r²SCAN single point with a search for lower states in our DFT code, 12 runs (288 to 291 atoms): 20 to 56 s each on one H100.", "HSE06 relaxation in our DFT code, 4 runs (289 to 290 atoms): 290 to 1,132 s each on 32 vCPUs (AMD EPYC).", "HSE06 single point with a search for lower states in our DFT code, 9 runs (288 to 291 atoms): 66 to 117 s each on one H100.", "HSE06 relaxation in our DFT code, 10 runs (288 to 291 atoms): 25 to 80 s each on one H100.", "HISS single point with a search for lower states in our DFT code, 7 runs (288 to 291 atoms): 80 to 109 s each on one H100.", "HISS single point with a search for lower states in our DFT code (289 atoms): 100 s on one H200.", "TASK single point with a search for lower states in our DFT code, 7 runs (288 to 291 atoms): 20 to 36 s each on one H100.", "TASK single point with a search for lower states in our DFT code (289 atoms): 215 s on 32 vCPUs (AMD EPYC).", "r²SCAN displacements of hydrogen in our DFT code, which needed a larger machine: 8,142 s on 16 vCPUs (Intel Xeon Platinum 8488C).", "r²SCAN displacements of hydrogen in our DFT code (291 atoms): 1,148 s on 32 vCPUs (AMD EPYC).", "HSE06 relaxation in our DFT code, 3 runs (290 atoms): 27 to 62 s each on one H200.", "HSE06 single point with a search for lower states in our DFT code, 3 runs (290 atoms): 68 to 81 s each on one H200."]}